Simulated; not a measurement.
{"material": "amorphous SiO₂/largely crystalline HfO₂ with an oxide layer of Al", "family": "dipole layers between amorphous silica and largely crystalline hafnia", "design": {"dopant": "Al", "codopant": null, "share": 50}, "added_cations_1e14_per_cm2": {"Al": 7.26}, "method": "Learned potentials made this structure. NEP89 quenched the two films, and PET-MAD relaxed them, and then, with every mass set to 25 u, melted the middle of the stack at 5000 K, held it at 3200 K for 4.5 ps, cooled it to 1400 K in 9 ps and then to 100 K, and relaxed it. r²SCAN at 500 eV (PAW, Γ point, dipole correction) then relaxed it for up to 12 steps, towards 0.12 eV/Å. Atoms tagged 0 stayed where the potentials put them, and those tagged 2 moved as one body. The undoped stacks' and crystalline oxides' values were calculated beforehand in the DFT code, with the same PAW files. A threshold shift is the vacuum step of a blank, which is the same stack with a layer of HfO₂, less this stack's.", "check_against_measurements": "This method missed its check: for six elements, differences between mean shifts were 0.32 V off, where 0.25 was allowed and predicting no change gives 0.44. That supports a large change's direction, and not its size. The other quantities are unchecked. Measured with Al alone, in other stacks: +40 mV for each 10¹⁴/cm² (Suarez-Segovia et al., IEEE Electron Device Letters), and +0.12 V for 0.56 nm of its oxide (Zheng et al., IEEE Transactions on Electron Devices, 2022).", "limits": "There is no silicon channel, gate metal or fixed charge, and the layer was put at the interface by hand. The potentials have no explicit long-range electrostatics. PET-MAD's energies favour large dipoles more than r²SCAN's do, so it probably exaggerates differences between layers. The slab's free faces can set its gap. The melt's height is fixed by an assumed volume for each oxide, which the added thickness mostly repeats.", "note": "This is one small glass. Its step scatters from glass to glass by 0.6 to 1.2 V, depending on the layer, so only the mean of many is a prediction. A state's shares are as the DFT code divides it among the atoms, and another division would give other shares.", "zero_of_the_shifts": "The blank only adds HfO₂ to HfO₂, which should shift nothing, yet its vacuum step lies 0.26 ± 0.05 V from that of the stack with no layer, for an unknown cause. So the zero of these shifts is unsure by about that much, and those from the blank were mostly more negative than the measured ones.", "threshold_shift_of_all_cells_V": {"mean": 0.183, "standard_error": 0.08, "cells": 128, "mean_from_the_stack_with_no_layer": 0.448}, "r2SCAN": {"vacuum_step_hafnia_less_silica_eV": -2.192, "slab_gap_eV": 3.51, "highest_filled_state_shares": {"O": 0.95, "Si": 0.03, "Hf": 0.0, "Al": 0.01}, "lowest_empty_state_shares": {"O": 0.39, "Si": 0.0, "Hf": 0.61, "Al": 0.0}, "threshold_shift_V": 0.775, "largest_force_left_eV_per_angstrom": 0.105, "dopants": {"Al": {"effective_coordination_number": 4.42, "oxygen_bond_angstrom": 1.833, "share_of_its_oxygens_on_Si": 0.42, "share_of_its_oxygens_on_Hf": 0.67}}, "Si_O_Si_bridges": 38, "oxygens_on_one_Si": 20, "O_O_bonds": 0}, "structure_from_the_learned_potentials": {"cell_angstrom": [10.5, 10.5, 29.0], "elements": "O O O O O O Si O O O O O Si Si O O Si O O Si O O Si Si O O O Si O Si Si O O O O O Si O O O Si O O Si Si Si O Si Si Si Si Si O O Si Si O O O O O Si O O Si O O O O O O O Hf O Hf Hf O Hf Hf Hf O Hf O O O O O O O Hf Hf O Hf Hf O O O O Hf O O O Hf O O O O Hf O O O O O Hf O O O Hf Hf Hf O Hf O O O Hf Hf O O O O O O O O O O Hf Hf O O O Hf O O O Al Al Al O O O Al O Al O O O Al O O Al Al O", "tags": "11011101000011110100001111110101011001101010001011111001111110011000000121112121222212212121211121221121211211122111211112222122112212222121112211111111111111111111", "positions_angstrom": [[2.357, 6.14, 15.273], [2.815, 0.141, 10.901], [5.738, 10.232, 6.529], [8.93, 0.006, 13.544], [6.236, 7.013, 14.171], [6.736, 1.182, 11.455], [6.43, 6.566, 7.757], [5.924, 6.709, 11.436], [1.25, 0.537, 7.642], [0.655, 1.933, 5.522], [3.642, 8.702, 6.967], [6.142, 5.999, 9.279], [6.4, 2.446, 10.458], [6.864, 5.586, 10.672], [10.04, 1.365, 9.35], [8.257, 9.602, 11.19], [0.728, 7.141, 8.158], [2.294, 2.107, 9.531], [9.621, 7.134, 5.612], [8.644, 1.46, 8.496], [10.139, 5.967, 7.916], [3.02, 0.403, 5.849], [10.112, 4.579, 16.014], [3.025, 9.861, 14.853], [0.375, 9.486, 11.915], [1.996, 4.494, 13.12], [3.484, 0.689, 15.649], [5.528, 5.886, 15.012], [0.461, 9.756, 5.416], [9.311, 9.345, 12.386], [0.999, 1.764, 8.679], [5.725, 9.215, 10.455], [2.16, 6.698, 7.506], [0.651, 7.271, 9.762], [0.553, 4.627, 10.772], [4.944, 6.432, 7.043], [1.363, 0.512, 6.026], [7.528, 2.393, 9.277], [4.139, 8.635, 14.784], [7.773, 0.113, 8.27], [3.56, 1.123, 9.778], [8.379, 9.39, 6.1], [6.508, 3.995, 11.014], [7.14, 9.61, 7.157], [4.124, 10.233, 6.906], [3.674, 7.267, 7.678], [4.82, 2.091, 10.145], [10.28, 2.947, 6.506], [4.841, 7.789, 10.68], [9.992, 7.023, 13.918], [1.655, 0.04, 12.086], [0.574, 4.573, 12.36], [2.805, 3.479, 15.296], [0.056, 8.493, 7.563], [9.87, 8.713, 6.11], [6.703, 10.036, 11.5], [0.876, 1.405, 12.472], [0.138, 6.218, 12.592], [9.902, 3.592, 12.884], [8.924, 7.887, 13.005], [1.684, 4.131, 19.639], [9.252, 5.818, 6.559], [8.962, 2.128, 7.044], [8.431, 5.906, 10.679], [2.877, 4.839, 14.435], [9.746, 4.379, 5.916], [3.961, 7.389, 9.273], [6.796, 8.162, 7.82], [7.65, 5.815, 6.965], [4.055, 0.388, 8.4], [0.745, 3.134, 7.822], [4.044, 8.069, 12.056], [5.265, 6.666, 22.053], [8.855, 6.976, 19.985], [3.648, 8.478, 19.386], [0.103, 8.235, 19.451], [5.264, 2.782, 23.527], [7.082, 8.153, 19.469], [3.514, 4.078, 23.157], [1.682, 2.225, 16.195], [1.765, 2.782, 23.529], [7.016, 9.329, 23.154], [0.015, 0.299, 21.768], [7.014, 2.828, 21.572], [0.691, 0.716, 15.23], [5.267, 8.034, 23.524], [5.264, 10.474, 23.579], [8.712, 1.738, 19.928], [3.513, 2.827, 21.572], [1.865, 5.693, 18.329], [3.515, 9.328, 23.154], [2.999, 7.359, 17.817], [7.012, 4.078, 23.157], [10.462, 3.032, 19.536], [5.239, 1.935, 19.834], [9.224, 4.449, 19.486], [3.515, 0.3, 21.765], [6.634, 3.977, 18.568], [8.763, 6.664, 22.055], [0.018, 8.078, 21.568], [0.905, 4.461, 17.035], [10.494, 1.886, 17.837], [0.015, 9.326, 23.156], [1.745, 1.549, 19.989], [3.516, 5.55, 21.768], [5.264, 6.863, 19.74], [5.288, 2.435, 16.651], [1.764, 6.664, 22.052], [7.996, 1.897, 15.055], [1.726, 6.863, 19.971], [9.813, 5.735, 14.927], [8.765, 8.033, 23.526], [8.764, 10.475, 23.584], [7.119, 3.058, 16.505], [6.386, 4.868, 15.949], [7.334, 6.717, 18.035], [0.016, 2.826, 21.575], [9.053, 0.464, 18.033], [5.589, 5.592, 18.005], [3.404, 2.935, 19.451], [6.264, 10.257, 15.897], [5.266, 1.415, 22.054], [3.516, 8.077, 21.57], [1.764, 5.224, 23.58], [5.264, 5.224, 23.581], [5.032, 0.556, 17.131], [1.764, 1.414, 22.056], [8.766, 2.783, 23.529], [3.442, 10.07, 18.158], [7.293, 1.51, 17.937], [8.761, 5.224, 23.583], [7.013, 5.55, 21.767], [1.812, 9.363, 19.876], [7.018, 8.079, 21.569], [1.764, 8.032, 23.523], [7.017, 0.302, 21.766], [1.766, 10.473, 23.582], [9.966, 1.854, 13.809], [0.014, 4.078, 23.158], [2.737, 1.892, 17.865], [5.618, 9.355, 18.912], [8.745, 9.39, 19.244], [8.767, 1.415, 22.058], [0.012, 5.55, 21.769], [4.779, 6.582, 16.332], [10.458, 3.141, 15.321], [1.886, 0.249, 18.707], [6.982, 2.505, 19.585], [0.285, 9.539, 15.93], [0.016, 8.182, 14.862], [10.472, 6.724, 18.048], [4.445, 5.104, 14.093], [3.201, 7.512, 15.992], [3.8, 4.677, 18.436], [7.721, 0.077, 14.978], [6.311, 9.623, 13.038], [2.51, 10.097, 13.378], [2.076, 8.999, 15.882], [5.242, 8.234, 13.372], [8.966, 10.058, 16.228], [0.464, 9.825, 17.846], [10.16, 6.132, 10.612], [8.888, 5.81, 18.454], [8.797, 4.515, 16.957]]}, "structure_after_r2SCAN": {"cell_angstrom": [10.5, 10.5, 29.0], "elements": "O O O O O O Si O O O O O Si Si O O Si O O Si O O Si Si O O O Si O Si Si O O O O O Si O O O Si O O Si Si Si O Si Si Si Si Si O O Si Si O O O O O Si O O Si O O O O O O O Hf O Hf Hf O Hf Hf Hf O Hf O O O O O O O Hf Hf O Hf Hf O O O O Hf O O O Hf O O O O Hf O O O O O Hf O O O Hf Hf Hf O Hf O O O Hf Hf O O O O O O O O O O Hf Hf O O O Hf O O O Al Al Al O O O Al O Al O O O Al O O Al Al O", "tags": "11011101000011110100001111110101011001101010001011111001111110011000000121112121222212212121211121221121211211122111211112222122112212222121112211111111111111111111", "positions_angstrom": [[2.588, 5.838, 15.114], [2.956, -0.007, 10.828], [5.738, 10.232, 6.529], [9.13, -0.225, 13.388], [6.506, 6.731, 14.049], [6.829, 1.068, 11.392], [6.43, 6.566, 7.757], [6.096, 6.722, 11.435], [1.25, 0.537, 7.642], [0.655, 1.933, 5.522], [3.642, 8.702, 6.967], [6.142, 5.999, 9.279], [6.429, 2.384, 10.465], [6.924, 5.518, 10.637], [10.037, 1.368, 9.35], [8.382, 9.456, 11.054], [0.728, 7.141, 8.158], [2.291, 2.04, 9.568], [9.621, 7.134, 5.612], [8.644, 1.46, 8.496], [10.139, 5.967, 7.916], [3.02, 0.403, 5.849], [10.372, 4.326, 15.84], [3.274, 9.548, 14.687], [0.522, 9.3, 11.753], [2.19, 4.291, 12.896], [3.733, 0.38, 15.478], [5.769, 5.587, 14.836], [0.461, 9.756, 5.416], [9.465, 9.136, 12.213], [0.999, 1.764, 8.679], [5.813, 9.151, 10.372], [2.16, 6.698, 7.506], [0.673, 7.2, 9.762], [0.652, 4.438, 10.586], [4.944, 6.432, 7.043], [1.363, 0.512, 6.026], [7.535, 2.398, 9.269], [4.392, 8.328, 14.629], [7.773, 0.113, 8.27], [3.59, 1.089, 9.777], [8.379, 9.39, 6.1], [6.515, 3.947, 11.02], [7.14, 9.61, 7.157], [4.124, 10.233, 6.906], [3.674, 7.267, 7.678], [4.846, 2.042, 10.189], [10.28, 2.947, 6.506], [4.923, 7.743, 10.605], [10.179, 6.795, 13.754], [1.813, -0.187, 11.991], [0.739, 4.355, 12.174], [3.038, 3.182, 15.04], [0.056, 8.493, 7.563], [9.87, 8.713, 6.11], [6.84, 9.917, 11.407], [1.091, 1.198, 12.393], [0.282, 5.981, 12.434], [10.077, 3.373, 12.727], [9.105, 7.675, 12.848], [1.975, 3.806, 19.448], [9.252, 5.818, 6.559], [8.962, 2.128, 7.044], [8.503, 5.739, 10.565], [3.094, 4.568, 14.217], [9.746, 4.379, 5.916], [3.961, 7.389, 9.273], [6.796, 8.162, 7.82], [7.65, 5.815, 6.965], [4.055, 0.388, 8.4], [0.745, 3.134, 7.822], [4.156, 7.936, 12.0], [5.557, 6.324, 21.858], [9.141, 6.645, 19.796], [3.934, 8.158, 19.204], [0.386, 7.922, 19.256], [5.556, 2.44, 23.331], [7.375, 7.826, 19.279], [3.806, 3.736, 22.961], [1.948, 1.93, 15.994], [2.057, 2.441, 23.334], [7.308, 8.987, 22.959], [0.307, -0.043, 21.573], [7.307, 2.486, 21.377], [0.895, 0.456, 15.084], [5.559, 7.692, 23.329], [5.556, 10.132, 23.383], [8.996, 1.415, 19.74], [3.805, 2.485, 21.376], [2.165, 5.373, 18.14], [3.807, 8.987, 22.959], [3.274, 7.064, 17.637], [7.304, 3.736, 22.961], [10.748, 2.724, 19.34], [5.529, 1.592, 19.639], [9.509, 4.133, 19.295], [3.807, -0.042, 21.569], [6.905, 3.667, 18.396], [9.055, 6.322, 21.859], [0.31, 7.737, 21.372], [1.159, 4.169, 16.875], [10.756, 1.588, 17.65], [0.307, 8.984, 22.96], [2.038, 1.218, 19.796], [3.808, 5.209, 21.572], [5.556, 6.529, 19.562], [5.546, 2.138, 16.468], [2.056, 6.322, 21.857], [8.225, 1.613, 14.899], [2.017, 6.533, 19.782], [10.045, 5.515, 14.796], [9.057, 7.691, 23.33], [9.056, 10.133, 23.388], [7.37, 2.764, 16.335], [6.626, 4.547, 15.748], [7.617, 6.396, 17.848], [0.308, 2.484, 21.379], [9.321, 0.156, 17.85], [5.863, 5.283, 17.818], [3.686, 2.606, 19.248], [6.513, 9.942, 15.748], [5.558, 1.073, 21.858], [3.808, 7.736, 21.374], [2.056, 4.882, 23.384], [5.556, 4.882, 23.386], [5.293, 0.262, 16.958], [2.057, 1.072, 21.861], [9.058, 2.442, 23.334], [3.731, 9.766, 18.005], [7.557, 1.195, 17.76], [9.053, 4.882, 23.387], [7.305, 5.208, 21.571], [2.092, 9.038, 19.687], [7.31, 7.737, 21.373], [2.056, 7.691, 23.328], [7.309, -0.04, 21.571], [2.058, 10.132, 23.386], [10.142, 1.637, 13.657], [0.306, 3.736, 22.963], [3.005, 1.588, 17.666], [5.903, 9.018, 18.751], [9.029, 9.067, 19.063], [9.059, 1.074, 21.862], [0.304, 5.209, 21.573], [5.017, 6.258, 16.162], [10.727, 2.903, 15.134], [2.169, -0.074, 18.516], [7.263, 2.181, 19.387], [0.534, 9.279, 15.746], [0.251, 7.945, 14.671], [10.752, 6.418, 17.871], [4.666, 4.862, 13.887], [3.446, 7.214, 15.812], [4.089, 4.358, 18.27], [7.945, -0.211, 14.81], [6.514, 9.407, 12.935], [2.651, 9.806, 13.265], [2.321, 8.705, 15.728], [5.516, 7.923, 13.186], [9.204, 9.773, 16.055], [0.73, 9.532, 17.671], [10.232, 5.928, 10.468], [9.17, 5.495, 18.262], [9.056, 4.231, 16.78]]}, "run_times": ["melt and quench of 2 cells with the learned potential PET-MAD, 64 runs (164 atoms): 2,243 to 5,578 s each on 4 vCPUs (AMD EPYC, Intel Xeon).", "r²SCAN relaxation, 128 runs (164 atoms): 92 to 671 s each on 16 vCPUs (AMD EPYC, Intel Xeon).", "HSE06 single point, 4 runs (164 atoms): 344 to 856 s each on 16 vCPUs (AMD EPYC, Intel Xeon)."]}